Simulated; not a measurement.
{"formula": "AgAuIn", "space_group": "P4/nmm", "property": "Bader charges", "method": {"name": "r²SCAN, with Bader's analysis of the density", "program": "our DFT code", "known_error": "In our tests on over 100 crystals, our DFT code's and VASP's mean charges of an element differed by 0.01 e in the median, and by about 0.3 e at most, in perchlorates, where our DFT code's match a calculation with all the electrons."}, "notes": ["A Bader charge is not an oxidation state: in a salt it's usually smaller, and in an alloy it also counts how the atoms share the space.", "Our own script averages the atoms' charges, and gives any maximum of the density on a bond between two like atoms of a non-metal or metalloid to those atoms.", "Electrons between the atoms, as in an electride, count as an atom's unless the density has a maximum there.", "The values leave out spin–orbit coupling."], "caution": "The crystal's structure or ground state is in some doubt; see the notes after the results.", "structure": {"origin_choice": 2, "cell": {"a": 3.671, "c": 8.65}, "sites": [["Ag", "2c", 0.25, 0.25, 0.0751], ["Au", "2c", 0.25, 0.25, 0.4099], ["In", "2c", 0.25, 0.25, 0.7424]], "relaxed_in": "r²SCAN", "starting_structure": "a calculated one from the Alexandria database"}, "values": {"mean_charges_e": {"Ag": -0.12, "Au": -0.54, "In": 0.66}, "mean_basin_volumes_Å3": {"Ag": 19.0, "Au": 21.5, "In": 17.7}}, "ground_state": {"method": "r²SCAN", "program": "our DFT code", "energy_above_hull_meV_per_atom": 86, "magnetic_order": "none"}, "notes_on_the_results": {"notes": ["The remaining notes are on the crystal's structure and ground state.", "Another structure of this formula, one from Alexandria in space group I4mm, lies 23 meV per atom below the crystal."]}, "run_times": {"this_property": ["Our DFT code, r²SCAN single point with Bader charges (6 atoms, 768 k-points): 10 s on 4 vCPUs (AMD EPYC)."]}}